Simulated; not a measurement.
{"formula": "Ni15CuGe4", "space_group": "P4/mmm", "property": "Bader charges", "method": {"name": "r²SCAN, with Bader's analysis of the density", "program": "our DFT code", "known_error": "In our tests on over 100 crystals, our DFT code's and VASP's mean charges of an element differed by 0.01 e in the median, and by about 0.3 e at most, in perchlorates, where our DFT code's match a calculation with all the electrons."}, "notes": ["Sites are numbered by element in the order of the structure's list, and are given only where an element's atoms differ by 0.05 e or more.", "A Bader charge is not an oxidation state: in a salt it's usually smaller, and in an alloy it also counts how the atoms share the space.", "Our own script averages the atoms' charges, and gives any maximum of the density on a bond between two like atoms of a non-metal or metalloid to those atoms.", "Electrons between the atoms, as in an electride, count as an atom's unless the density has a maximum there.", "The remaining notes are on the crystal's structure and ground state.", "r²SCAN can give a metal moments that are too large, or that the real one lacks, and can choose the wrong order."], "caution": "The crystal's structure or ground state is in some doubt; see the notes after the results.", "values": {"mean_charges_e": {"Ni": -0.06, "Cu": 0.04, "Ge": 0.22}, "charges_of_unlike_sites_e": {"Ni1": -0.01, "Ni2": -0.07, "Ni3": -0.07, "Ni4": -0.08, "Ni5": -0.05, "Ni6": -0.07}, "mean_basin_volumes_Å3": {"Ni": 10.7, "Cu": 10.6, "Ge": 12.3}}, "structure": {"cell": {"a": 3.531, "c": 17.61}, "sites": [["Ni", "1a", 0, 0, 0], ["Ni", "2e", 0, 0.5, 0.5], ["Ni", "2g", 0, 0, 0.2001], ["Ni", "2g", 0, 0, 0.3998], ["Ni", "4i", 0, 0.5, 0.0987], ["Ni", "4i", 0, 0.5, 0.299], ["Cu", "1c", 0.5, 0.5, 0], ["Ge", "2h", 0.5, 0.5, 0.1967], ["Ge", "2h", 0.5, 0.5, 0.3993]], "relaxed_in": "r²SCAN", "starting_structure": "a calculated one from the Alexandria database"}, "ground_state": {"method": "r²SCAN", "program": "our DFT code", "energy_above_hull_meV_per_atom": 22, "magnetic_order": "ferromagnetic", "kind_of_order_is_decided_in_this_method": false}, "notes_on_the_results": {"notes": ["The remaining notes are on the crystal's structure and ground state.", "The magnetic order is undecided, since the lowest states are too close to rank with confidence."]}, "run_times": {"this_property": ["Our DFT code, r²SCAN single point with Bader charges (20 atoms, 968 k-points, spin-polarised): 7.0 min on 16 vCPUs (Intel Xeon)."]}}